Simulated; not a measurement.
{"formula": "ZnS", "space_group": "P3m1", "property": "orbital make-up of the electronic states", "method": {"name": "r²SCAN, with Löwdin's projections of the states", "program": "our DFT code", "known_error": "In our tests on 61 crystals, our DFT code and VASP agreed within 0.05 eV on a centre and 1 point on a share nine times in ten, but another choice of orbitals often changes a share by 10 to 60% of itself, and typically moves a centre by 0.1 eV, or by 0.3 for an early metal's d and 0.7 for a metal's p."}, "notes": ["Our DFT code projects the states on free atoms' orbitals, made orthogonal by Löwdin's method, and our own script averages over energy, so counts and shares are approximate.", "A shell's centre is the mean energy of the middle 80% of its filled states, over all its element's atoms, and its marks are the means around their 10% and 90% points. Its count includes its share of the bonds, so a formally empty shell has one too.", "In our tests against measurement (in arXiv:1505.05245 and arXiv:2007.11150), r²SCAN put the d states of Zn and Cd 1.6 to 3.2 eV too high.", "Energies are from the valence-band top, and states are counted down to −17 eV. A shell may have gaps between its marks, so its centre is a mean and needn't be a level. Weight in a distant band can pull a mark far out, and the centre too.", "The shares of the highest filled and the lowest empty state are means over any states that are degenerate with them. Those within 0.3 eV can differ, since a flatter band nearby can outweigh that state.", "The remaining notes are on the crystal's structure and ground state.", "The gap in r²SCAN is typically 20 to 30% too narrow, by our tests."], "caution": "Some of these results are doubtful; see the notes after them.", "values": {"filled_shells": {"Zn 3d": {"electrons_per_atom": 10.0, "centre_eV": -6.13, "lower_mark_eV": -6.5, "upper_mark_eV": -5.2}, "S 3p": {"electrons_per_atom": 5.2, "centre_eV": -2.62, "lower_mark_eV": -5.8, "upper_mark_eV": -0.8}}, "shares_within_0.3_eV_of_the_valence_band_top_percent": {"S 3p": 88, "Zn 3d": 10, "the rest": 2}, "shares_within_0.3_eV_of_the_conduction_band_bottom_percent": {"S 3p": 5, "the rest": 95}, "shares_of_the_highest_filled_state_percent": {"S 3p": 89, "Zn 3d": 10, "the rest": 1}, "shares_of_the_lowest_empty_state_percent": {"the rest": 100}}, "structure": {"cell": {"a": 3.81, "c": 56.044}, "sites": [["Zn", "1a", 0, 0, 0], ["Zn", "1a", 0, 0, 0.1112], ["Zn", "1a", 0, 0, 0.2778], ["Zn", "1a", 0, 0, 0.4443], ["Zn", "1a", 0, 0, 0.5556], ["Zn", "1a", 0, 0, 0.7778], ["Zn", "1b", "1/3", "2/3", 0.0556], ["Zn", "1b", "1/3", "2/3", 0.2222], ["Zn", "1b", "1/3", "2/3", 0.3888], ["Zn", "1b", "1/3", "2/3", 0.6111], ["Zn", "1b", "1/3", "2/3", 0.7223], ["Zn", "1b", "1/3", "2/3", 0.8889], ["Zn", "1c", "2/3", "1/3", 0.1667], ["Zn", "1c", "2/3", "1/3", 0.3333], ["Zn", "1c", "2/3", "1/3", 0.4999], ["Zn", "1c", "2/3", "1/3", 0.6667], ["Zn", "1c", "2/3", "1/3", 0.8333], ["Zn", "1c", "2/3", "1/3", 0.9445], ["S", "1a", 0, 0, 0.0416], ["S", "1a", 0, 0, 0.1528], ["S", "1a", 0, 0, 0.3194], ["S", "1a", 0, 0, 0.486], ["S", "1a", 0, 0, 0.5972], ["S", "1a", 0, 0, 0.8194], ["S", "1b", "1/3", "2/3", 0.0973], ["S", "1b", "1/3", "2/3", 0.2639], ["S", "1b", "1/3", "2/3", 0.4305], ["S", "1b", "1/3", "2/3", 0.6527], ["S", "1b", "1/3", "2/3", 0.7639], ["S", "1b", "1/3", "2/3", 0.9306], ["S", "1c", "2/3", "1/3", 0.2084], ["S", "1c", "2/3", "1/3", 0.3749], ["S", "1c", "2/3", "1/3", 0.5416], ["S", "1c", "2/3", "1/3", 0.7084], ["S", "1c", "2/3", "1/3", 0.8749], ["S", "1c", "2/3", "1/3", 0.9861]], "relaxed_in": "r²SCAN", "starting_structure": "a calculated one from the Materials Project"}, "ground_state": {"method": "r²SCAN", "program": "our DFT code", "energy_above_hull_meV_per_atom": 0, "magnetic_order": "none"}, "notes_on_the_results": {"notes": ["The rest of the states lies in shells that aren't named, such as most elements' outer s, or in no orbital, as between the atoms. At the conduction-band bottom it is so large that the named shells are a poor description. Most metals' empty p shells aren't projected on, so their neighbours' counts and shares take in part of that weight."]}, "run_times": {"this_property": ["Our DFT code, r²SCAN single point with density of states (36 atoms, 192 k-points, 867-point k-mesh for the density of states): 5.0 min on 16 vCPUs (AMD EPYC)."]}}